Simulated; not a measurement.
{"formula": "CaLaSi4", "space_group": "I-4m2", "property": "relaxed structure and formation energy", "method": {"name": "r²SCAN", "program": "dft", "known_error": "On alloys and other crystals with few anions or none in our tests, it missed measured formation enthalpies by 0.05 eV per atom and volumes by 1.5% on average. Its competing phases and elements may have used one too. Put on one zero, their energies agreed within 0.13 meV per atom in nine of ten, but about one magnetic run in fifty ended in another state."}, "notes": ["A learned potential took the relaxation's first steps, and DFT finished it. No distortion of lower symmetry was looked for, except any that an order of spins or orbitals brings, so the crystal may be unstable against one.", "The hull is built from a list of measured and predicted phases of these elements, in the same method. Most of those were relaxed by a learned potential and then loosely by DFT, which in a few left the potential's cell as it was.", "The states at the Fermi level are averaged over about 0.1 eV.", "A label such as Si1 counts that element's sites, in the structure's order.", "The formation energy is relative to fcc Ca, double hcp La and diamond Si.", "Our list of phases has no other structure of this formula, so none was compared.", "The relaxed crystal is itself among the listed phases, one from the Materials Project."], "structure": {"cell": {"a": 4.37, "c": 13.42}, "sites": [["Ca", "2a", 0, 0, 0], ["La", "2c", 0, 0.5, 0.25], ["Si", "4e", 0, 0, 0.4142], ["Si", "4f", 0, 0.5, 0.6641]], "relaxed_in": "r²SCAN", "before_relaxation": {"source": "a calculated one from the Materials Project", "space_group": "I-4m2", "cell": {"a": 4.375, "c": 13.398}, "sites": [["Ca", "2a", 0, 0, 0], ["La", "2c", 0, 0.5, 0.25], ["Si", "4e", 0, 0, 0.414], ["Si", "4f", 0, 0.5, 0.664]]}}, "values": {"formation_energy_eV_per_atom": -0.569, "energy_above_hull_meV_per_atom": 0, "cohesive_energy_eV_per_atom": 4.68, "band_gap_eV": 0.0, "states_at_fermi_level_per_eV_per_atom": 0.31, "unenhanced_sommerfeld_coefficient_mJ_per_K2_per_mol_of_atoms": 0.72, "density_g_per_cm3": 3.77, "volume_Å3_per_atom": 21.36, "magnetic_order": "none", "dimensions_of_bonding": 3, "is_polar": false, "nearest_neighbours_Å": {"Si–Si": 2.3, "Ca–Si": 3.1, "La–Si": 3.1}, "neighbours": {"Ca": "12 Si (4 at 3.10 and 8 at 3.30 Å)", "La": "12 Si (4 at 3.10 and 8 at 3.30 Å)", "Si1": "3 Si (1 at 2.30 and 2 at 2.43 Å), 2 La at 3.10 Å and 4 Ca at 3.30 Å", "Si2": "3 Si (1 at 2.30 and 2 at 2.43 Å), 2 Ca at 3.10 Å and 4 La at 3.30 Å"}, "lowest_mixture_of_other_formulas": [{"formula": "CaSi2", "space_group": "R-3m", "share_of_atoms": 0.5, "formation_energy_eV_per_atom": -0.431, "structure_is_from": "the Materials Project"}, {"formula": "LaSi2", "space_group": "I4_1/amd", "share_of_atoms": 0.5, "formation_energy_eV_per_atom": -0.705, "structure_is_from": "the Materials Project"}], "energy_above_that_mixture_meV_per_atom": -1}, "notes_on_the_results": {"notes": ["No moments survive from a start with parallel spins."]}, "run_times": {"relaxation_and_ground_state": ["r²SCAN single point, 4 runs (6 atoms): from 7 s (243 k-points, light settings) to 17 s (72 k-points, spin-polarised) on 4 vCPUs (AMD EPYC), summing to 48 s.", "r²SCAN relaxation (6 atoms, 288 k-points, 6 steps): 16 s on 4 vCPUs (AMD EPYC).", "r²SCAN relaxation (6 atoms, 800 k-points, 5 steps): 8 s on 16 vCPUs (AMD EPYC).", "r²SCAN single point with band energies (6 atoms, 400 k-points, bands at 172 k-points): 28 s on 4 vCPUs (AMD EPYC).", "Together these used 8.3 vCPU-minutes."]}}